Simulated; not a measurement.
{"formula": "K5SnAs3", "space_group": "P2_1/c", "property": "spin–orbit splittings at the band edges", "method": {"name": "r²SCAN with spin–orbit coupling", "program": "dft", "known_error": "In our tests on 11 semiconductors with no atom heavier than tellurium, r²SCAN's split-off energies were typically 5% under the measured ones (in Carrier and Wei, arXiv:cond-mat/0403409), while its gaps are usually too narrow, and its spin splittings have had only one test against measurement (Sakano et al., arXiv:1205.3005)."}, "notes": ["The bands, and so the gap, were made self-consistent with spin–orbit coupling, with no atom moved.", "The crystal has an inversion, which with time reversal keeps every level twofold, so no band's spins are split."], "caution": "The crystal's structure or ground state is in some doubt; see the notes after the results.", "structure": {"cell": {"a": 9.202, "b": 8.192, "c": 17.691, "beta": 121.12}, "sites": [["K", "4e", 0.0021, 0.1779, 0.4211], ["K", "4e", 0.0646, 0.5065, 0.7598], ["K", "4e", 0.2843, 0.0024, 0.0914], ["K", "4e", 0.3192, 0.1675, 0.741], ["K", "4e", 0.4112, 0.5156, 0.076], ["Sn", "4e", 0.3377, 0.6403, 0.4135], ["As", "4e", 0.0769, 0.744, 0.92], ["As", "4e", 0.3484, 0.7288, 0.2735], ["As", "4e", 0.3582, 0.1891, 0.9359]], "relaxed_in": "r²SCAN+rVV10", "starting_structure": "a measured one from the Crystallography Open Database"}, "values": {"r²SCAN_gap_without_the_coupling_eV": 1.06, "r²SCAN_gap_with_the_coupling_eV": 1.03, "valence_top_at": "Γ", "conduction_bottom_at": "Γ", "valence_spin_splitting_meV": 0, "valence_spin_splitting_coefficient_α_eV_Å": 0, "conduction_spin_splitting_meV": 0, "conduction_spin_splitting_coefficient_α_eV_Å": 0}, "ground_state": {"method": "r²SCAN+rVV10", "program": "dft", "energy_above_hull_meV_per_atom": 0, "magnetic_order": "none"}, "notes_on_the_results": {"notes": ["Without the coupling, neither edge is a threefold level that lies clear of the other bands, so no split-off energy is given.", "The remaining notes are on the crystal's structure and ground state.", "At its size, the gap in r²SCAN+rVV10 is typically 20 to 40% too narrow, by our tests, and can be under half the real one."]}, "run_times": {"this_property": ["r²SCAN single point (36 atoms, 8 k-points): 33 s on 4 vCPUs (Intel Xeon 6975P-C).", "r²SCAN single point (36 atoms, 36 k-points): 18 s on 16 vCPUs (AMD EPYC).", "r²SCAN single point with band energies, 2 runs (36 atoms, 8 k-points): 9 s (bands at 5 k-points) and 25 s (bands at 32 k-points) on 16 vCPUs.", "r²SCAN+SOC single point with band energies (36 atoms, 8 k-points, with a search for the band edges over many further k-points): 58 s on 16 vCPUs (AMD EPYC).", "Together these used 32 vCPU-minutes."]}}